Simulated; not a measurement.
{"formula": "Cs2Hg3I8", "space_group": "Cm", "property": "relaxed structure and ground state", "method": {"name": "BLYP", "program": "dft", "in_general": "The crystal is relaxed with density functional theory in a plane-wave PAW code, using BLYP, a GGA functional, with spin. DFT starts from a learned potential's guess (PET-MAD or PET-OMat) where that lies near the starting structure, and from the starting structure too where the guess goes far. A few collinear magnetic orders are tried wherever a moment survives, and the relaxation keeps the starting symmetry unless such an order lowers it. All this is at 0 K, for perfectly ordered crystals, without zero-point energy, spin–orbit coupling, a Hubbard U or long-range dispersion forces.", "caveats": ["Spin–orbit coupling, which is left out, may narrow this gap. In our tests on 207 iodides, pooled over methods from PBE and r²SCAN to hybrids and G₀W₀, it took 0.2 eV off the gap in the median, and up to 0.5."]}, "values": {"volume_Å3_per_atom": 63.3, "density_g_per_cm3": 3.8, "formation_energy_eV_per_atom": -0.69, "band_gap_eV": 1.75, "least_direct_gap_eV": 1.75, "magnetic_order": "none"}, "structure": {"cell": {"a": 8.07, "b": 23.932, "c": 9.128, "beta": 111.01}, "sites": [["Cs", "4b", 0, 0.1418, 0], ["Hg", "2a", 0.098, 0, 0.4784], ["Hg", "4b", 0.3159, 0.1904, 0.6376], ["I", "2a", 0.1179, 0, 0.7868], ["I", "2a", 0.8509, 0, 0.1747], ["I", "4b", -0.0171, 0.3151, 0.9699], ["I", "4b", 0.4174, 0.2997, 0.5355], ["I", "4b", 0.3569, 0.0989, 0.4495]], "relaxed_in": "BLYP", "starting_structure": "a calculated one from the Materials Project", "before_relaxation": {"space_group": "Cm", "cell": {"a": 7.494, "b": 22.362, "c": 7.89, "beta": 109.2}, "sites": [["Cs", "4b", 0, 0.1328, 0], ["Hg", "2a", 0.2146, 0, 0.5385], ["Hg", "4b", 0.3611, 0.1924, 0.6295], ["I", "2a", 0.3013, 0, 0.9017], ["I", "2a", 0.8767, 0, 0.2675], ["I", "4b", 0.0023, 0.3075, 0.9974], ["I", "4b", 0.451, 0.306, 0.4931], ["I", "4b", 0.4538, 0.0957, 0.4472]]}}, "notes_on_the_results": {"notes": ["Relaxed Cs₂Hg₃I₈: space group Cm, 13 atoms in the primitive cell, 63.30 Å³ per atom, 3.80 g/cm³", "Neighbours: Cs has 7 I at 4.11 to 4.28 Å. Hg1 has 4 I (1 at 2.76, 1 at 2.77 and 2 at 3.23 Å, the nearest two 141° apart) [HgI₄, with angles of 94, 100, 106 and 141°]. Hg2 has 4 I at 2.85 to 3.02 Å [HgI₄ tetrahedron, angles 102 to 119°]. I1 and I2 have 1 Hg at 2.76 to 2.77 Å and 2 Cs at 4.11 to 4.19 Å. I3 has 1 Hg at 2.85 Å and 3 Cs (1 at 4.14, 1 at 4.16 and 1 at 4.21 Å). I4 has 2 Hg at 2.99 and 3.02 Å (111° apart) and 1 Cs at 4.28 Å. I5 has 2 Hg at 2.87 and 3.23 Å (107° apart) and 1 Cs at 4.21 Å.", "DFT ends in this structure from a learned potential's guess, which lay near the starting structure.", "Formation energy: −0.690 eV per atom, from bcc Cs (space group Im-3m), solid Hg (space group R-3m) and solid I₂ (space group Cmce).", "Magnetism: no moments survive from a start with parallel spins.", "Band gap (BLYP): 1.75 eV, direct, at Γ. Spin–orbit coupling, which is left out, may narrow this gap. In our tests on 207 iodides, pooled over methods from PBE and r²SCAN to hybrids and G₀W₀, it took 0.2 eV off the gap in the median, and up to 0.5."]}, "run_times": {"this_calculation": ["BLYP single point (13 atoms, 15 k-points, spin-polarised): 30 s on 4 vCPUs (AMD EPYC).", "BLYP relaxation, 2 runs (13 atoms): 20 s (12 k-points, 2 steps) and 67 s (15 k-points, 12 steps) on 4 vCPUs (AMD EPYC).", "BLYP relaxation (13 atoms, 48 k-points, 2 steps): 17 s on 16 vCPUs (AMD EPYC).", "BLYP single point with band energies (13 atoms, 12 k-points, bands at 62 k-points): 45 s on 16 vCPUs (AMD EPYC).", "BLYP single point with band energies (13 atoms, 12 k-points, bands at 5 k-points): 18 s on 4 vCPUs (AMD EPYC).", "Together these used 26 vCPU-minutes."]}}